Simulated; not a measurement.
{"formula": "MoIr2Al8", "space_group": "Immm", "property": "relaxed structure and formation energy", "method": {"name": "r²SCAN", "program": "dft", "known_error": "On alloys and other crystals with few anions or none in our tests, it missed measured formation enthalpies by 0.05 eV per atom and volumes by 1.5% on average. Its competing phases and elements may have used any of our builds. Put on one zero, their energies agreed within 0.13 meV per atom in nine of ten, but about one magnetic run in fifty ended in another state."}, "notes": ["A learned potential took the relaxation's first steps, and DFT finished it. No distortion of lower symmetry was looked for, except any that an order of spins or orbitals brings, so the crystal may be unstable against one.", "The values with spin–orbit coupling rest on a further run, with no atom moved and the spins started along c. All the others leave it out.", "The hull is built from a list of measured and predicted phases of these elements, in the same method. Most of those were relaxed by a learned potential and then loosely by DFT, which in a few left the potential's cell as it was.", "In our tests the cohesive energies of 22 transition metals missed by 0.4 eV per atom on average, and a compound carries its elements' errors in proportion.", "The states at the Fermi level are averaged over about 0.1 eV.", "A label such as Al1 counts that element's sites, in the structure's order.", "The formation energy is relative to bcc Mo, fcc Ir and fcc Al.", "Our list of phases has no other structure of this formula, so none was compared.", "r²SCAN can give a metal moments that are too large, or that the real one lacks, and can choose the wrong order."], "caution": "Some of these results are doubtful; see the notes after them.", "values": {"formation_energy_eV_per_atom": -0.638, "energy_above_hull_meV_per_atom": 12, "cohesive_energy_eV_per_atom": 5.06, "band_gap_eV": 0.0, "states_at_fermi_level_per_eV_per_atom": 0.12, "unenhanced_sommerfeld_coefficient_mJ_per_K2_per_mol_of_atoms": 0.29, "density_g_per_cm3": 6.97, "volume_Å3_per_atom": 15.08, "magnetic_order": "ferromagnetic", "kind_of_order_is_decided_in_this_method": false, "net_moment_μB_per_formula_unit": 0.55, "formation_energy_with_spin_orbit_eV_per_atom": -0.631, "band_gap_with_spin_orbit_eV": 0.0, "states_at_fermi_level_with_spin_orbit_per_eV_per_atom": 0.12, "dimensions_of_bonding": 3, "is_polar": false, "nearest_neighbours_Å": {"Ir–Al": 2.59, "Mo–Al": 2.61}, "neighbours": {"Mo": "12 Al (4 at 2.61, 4 at 2.73 and 4 at 3.08 Å)", "Ir": "10 Al at 2.59 to 2.64 Å", "Al1": "2 Ir at 2.62 Å, 7 Al (4 at 2.69, 1 at 2.80 and 2 at 2.86 Å) and 2 Mo at 3.08 Å", "Al2": "2 Ir at 2.60 Å, 2 Mo at 2.61 Å and 8 Al (2 at 2.66, 2 at 2.86 and 4 at 2.91 Å)", "Al3": "3 Ir (1 at 2.59 and 2 at 2.64 Å), 8 Al (7 at 2.66 to 2.91 and 1 at 3.28 Å) and 1 Mo at 2.73 Å"}, "shortest_distances_of_other_pairs_Å": {"Mo–Ir": 3.29}, "lowest_mixture_of_other_formulas": [{"formula": "Ir8Al21", "space_group": "I4_1/a", "share_of_atoms": 0.586, "formation_energy_eV_per_atom": -0.795, "structure_is_by_analogy": true}, {"formula": "Mo3Al8", "space_group": "C2/m", "share_of_atoms": 0.333, "formation_energy_eV_per_atom": -0.372, "structure_is_from": "the Materials Project"}, {"formula": "IrAl3", "space_group": "P6_3/mmc", "share_of_atoms": 0.081, "formation_energy_eV_per_atom": -0.742, "structure_is_from": "the Materials Project"}], "energy_above_that_mixture_meV_per_atom": 12}, "structure": {"cell": {"a": 4.043, "b": 7.453, "c": 11.008}, "sites": [["Mo", "2a", 0, 0, 0], ["Ir", "4i", 0, 0, 0.2987], ["Al", "4h", 0, 0.1876, 0.5], ["Al", "4j", 0.5, 0, 0.1501], ["Al", "8l", 0, 0.2801, 0.1598]], "relaxed_in": "r²SCAN", "before_relaxation": {"source": "a calculated one from the Alexandria database", "space_group": "Immm", "cell": {"a": 4.069, "b": 7.507, "c": 11.059}, "sites": [["Mo", "2a", 0, 0, 0], ["Ir", "4i", 0, 0, 0.2986], ["Al", "4h", 0, 0.1875, 0.5], ["Al", "4j", 0.5, 0, 0.15], ["Al", "8l", 0, 0.2803, 0.1591]]}}, "notes_on_the_results": {"notes": ["The magnetic order is undecided, since the lowest states are too close to rank with confidence."]}, "run_times": {"relaxation_and_ground_state": ["The learned potential PET-MAD, first guess at the structure, which DFT may not use (11 atoms): 11 s on 4 vCPUs (AMD EPYC).", "r²SCAN single point, 2 runs (11 atoms): 8 s (72 k-points, spin-polarised) and 9 s (288 k-points, light settings) on 4 vCPUs (AMD EPYC).", "r²SCAN single point, 8 runs (spin-polarised): from 6 s (11 atoms, 288 k-points, light settings) to 19 s (22 atoms, 288 k-points) on 16 vCPUs (AMD EPYC), summing to 95 s.", "r²SCAN relaxation (11 atoms, 288 k-points, spin-polarised, 6 steps): 13 s on 16 vCPUs (AMD EPYC).", "r²SCAN single point, 2 runs (22 atoms, 144 k-points, spin-polarised, light settings): 24 to 30 s each on 16 vCPUs (AMD EPYC).", "r²SCAN single point with band energies (11 atoms, 576 k-points, bands at 233 k-points, spin-polarised): 17 s on 16 vCPUs (AMD EPYC).", "r²SCAN single point with density of states (11 atoms, 135 k-points, 1,080-point k-mesh for the density of states, spin-polarised): 12 s on 16 vCPUs (AMD EPYC).", "r²SCAN+SOC single point with density of states (11 atoms, 135 k-points, 1,080-point k-mesh for the density of states): 17 s on 16 vCPUs (AMD EPYC).", "Together these used 57 vCPU-minutes."]}}